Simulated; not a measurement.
{"formula": "CsBiSe2", "space_group": "R-3m", "property": "orbital make-up of the electronic states", "method": {"name": "r²SCAN+rVV10, with Löwdin's projections of the states", "program": "our DFT code", "known_error": "In our tests on 61 crystals, our DFT code and VASP agreed within 0.05 eV on a centre and 1 point on a share nine times in ten, but another choice of orbitals often changes a share by 10 to 60% of itself, and typically moves a centre by 0.1 eV, or by 0.3 for an early metal's d and 0.7 for a metal's p."}, "notes": ["Our DFT code projects the states on free atoms' orbitals, made orthogonal by Löwdin's method, and our own script averages over energy, so counts and shares are approximate.", "A shell's centre is the mean energy of the middle 80% of its filled states, over all its element's atoms, and its marks are the means around their 10% and 90% points. Its count includes its share of the bonds, so a formally empty shell has one too.", "Energies are from the valence-band top, and states are counted down to −17 eV. A shell may have gaps between its marks, so its centre is a mean and needn't be a level. Weight in a distant band can pull a mark far out, and the centre too.", "The shares of the highest filled and the lowest empty state are means over any states that are degenerate with them. Those within 0.3 eV can differ, since a flatter band nearby can outweigh that state.", "The rest of the states lies in shells that aren't named, such as most elements' outer s, or in no orbital, as between the atoms. Most metals' empty p shells aren't projected on, so their neighbours' counts and shares take in part of that weight.", "The empty d shell of Cs isn't projected on, so the other atoms' shares take in part of that weight.", "These states are calculated without spin–orbit coupling, which would split Bi 6p, Cs 5p and Se 4p.", "The remaining notes are on the crystal's structure and ground state.", "Without spin–orbit coupling, the gap in r²SCAN+rVV10 of a compound of Pb, Bi or Po can be far wider than the real one, as it is in PbTe and Bi₂Te₃.", "With spin–orbit coupling a gap in r²SCAN+rVV10 is usually too narrow, so it needn't be nearer the real one than the gap without."], "caution": "The crystal's structure or ground state is in some doubt; see the notes after the results.", "structure": {"cell": {"a": 4.303, "c": 25.093}, "sites": [["Cs", "3a", 0, 0, 0], ["Bi", "3b", 0, 0, 0.5], ["Se", "6c", 0, 0, 0.2315]], "relaxed_in": "r²SCAN+rVV10", "starting_structure": "a calculated one from the Alexandria database"}, "values": {"filled_shells": {"Cs 5p": {"electrons_per_atom": 6.0, "centre_eV": -8.3, "lower_mark_eV": -8.7, "upper_mark_eV": -8.0}, "Bi 6s": {"electrons_per_atom": 2.0, "centre_eV": -9.69, "lower_mark_eV": -12.8, "upper_mark_eV": -3.1}, "Bi 6p": {"electrons_per_atom": 2.2, "centre_eV": null, "lower_mark_eV": null, "upper_mark_eV": -1.8}, "Se 4p": {"electrons_per_atom": 4.8, "centre_eV": -1.44, "lower_mark_eV": -3.8, "upper_mark_eV": -0.3}}, "shares_within_0.3_eV_of_the_valence_band_top_percent": {"Se 4p": 85, "Bi 6s": 11, "the rest": 4}, "shares_within_0.3_eV_of_the_conduction_band_bottom_percent": {"Bi 6p": 66, "Se 4p": 10, "the rest": 23}, "shares_of_the_highest_filled_state_percent": {"Se 4p": 85, "Bi 6s": 11, "the rest": 3}, "shares_of_the_lowest_empty_state_percent": {"Bi 6p": 69, "Se 4p": 2, "the rest": 29}}, "ground_state": {"method": "r²SCAN+rVV10", "program": "our DFT code", "energy_above_hull_meV_per_atom": 0, "magnetic_order": "none"}, "notes_on_the_results": {"notes": ["Part of Bi 6p lies far down, among the s bands, which pull its lower mark down to −9.9 eV, and can pull its centre too, which comes out at −3.24 eV, so neither is given as a value.", "The highest energy at which Cs 5p holds most of the states is −7.59 eV, and the next band begins 3.60 eV above that.", "The remaining notes are on the crystal's structure and ground state.", "Learned potentials relaxed some other structures of this formula and put them higher, and DFT didn't calculate them, so one may still be lower."]}, "run_times": {"this_property": ["Our DFT code, r²SCAN+rVV10 single point with density of states (4 atoms, 7×7×7 k-mesh, 15×15×15 k-mesh for the density of states): 11 s on 16 vCPUs (AMD EPYC)."]}}